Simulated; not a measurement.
{"material": "monolayer BiOCl on NbSe₂", "family": "contacts to monolayer semiconductors", "design": {"channel": "BiOCl", "contact": "NbSe2", "face": null}, "system": "monolayer BiOCl on NbSe₂", "channel": "BiOCl", "contact": "NbSe₂", "contact_structure": "2H", "contact_face": "(0001)", "method": "One unstrained sheet on a slab of the contact, relaxed in r²SCAN+rVV10 by our DFT code, with 0.1 eV of Gaussian smearing, from a structure that the learned potential PET-MAD had chosen and relaxed. The Fermi level and the electrostatic potential are from r²SCAN+rVV10 single points in our DFT code. The work of separation is from r²SCAN+rVV10 single points on the whole and its two parts, in our DFT code. The free sheet's HSE06 band edges, from our DFT code, with spin–orbit shifts from HSE06 runs with and without the coupling in our DFT code, are placed by the electrostatic potential at the sheet's innermost atoms. The values are the cells' weighted mean. The check against measurements used spin–orbit shifts from r²SCAN+rVV10 in VASP, and wasn't repeated with the shifts that are used here.", "check_against_measurements": {"summary": "Against published spectra of 18 monolayers on clean conductors (such as those of Bruix et al.), hole barriers were 0.20 eV off (root mean square, and 0.64 at worst), and the change from one channel to another 0.13 eV off, while three monolayer transistors' electron barriers (Xing et al. and Liu et al.) were 0.16 to 0.63 eV under the calculated ones. The change from one contact to another is much less sure: in those spectra it was 0.23 eV off, no better than predicting no change (0.20), and in devices, mostly of thicker flakes that were calculated as one sheet, it was 0.34 eV off against 0.42, a gain that rests on one laboratory's series, with only 5 of 14 large calculated changes measured at half their size or more. One more measured contact gave no result, as its relaxation didn't settle. A later comparison, with one spectrum each of MoSSe, WSSe, PtTe₂, phosphorene, arsenene and PbI₂ (such as that of Sakano et al.), was worse: their hole barriers were 0.38 eV off (0.73 for phosphorene), and a change of channel 0.41 eV, against 0.73 for predicting none. Beyond those, only the dichalcogenides of Mo and W, PtSe₂, InSe and GaSe were compared. The other properties, the metallic compounds and most of the other contacts weren't.", "properties": {"electron barrier": {"bar": "missed, with an error of 0.23 eV in a change of contact in spectra, against 0.20 for predicting no change, though it met the bar in devices and, over all the spectra, for a change of channel", "least_change_taken_as_resolved": "0.45 eV"}, "hole barrier": {"bar": "missed, with an error of 0.23 eV in a change of contact in spectra, against 0.20 for predicting no change, though it met the bar in devices and, over all the spectra, for a change of channel", "least_change_taken_as_resolved": "0.45 eV"}}, "failed": {"a barrier's change between two contacts, against spectra": "an error in a change of 0.23 eV, against a bar of 0.40 and 0.20 for predicting no change, though it beat that against devices"}}, "limits": "This is an ideal, clean and static contact to an undoped sheet, unlike a metal that is evaporated straight onto one. The free sheet's edges are moved rigidly, which leaves out the contact's screening of the gap and the mixing of their states. Barriers read from transistors can be far lower. Only pure Fe, Co and Ni have spin, and no charge density wave is looked for, though a contact's free top layer can relax into one. The sheet can shift one thin slab's work function by up to about 0.3 eV.", "definitions": "The electron barrier is the sheet's conduction edge less the Fermi level, and the hole barrier the Fermi level less its valence edge. The spacing is between the two facing planes of atoms. The work of separation parts the two without letting either relax.", "free_sheet": {"structure": "matlockite type", "lattice_A": [3.851, 3.851], "ionisation_energy_eV": 8.152, "electron_affinity_eV": 4.731}, "values": {"electron_barrier_eV": 0.959, "hole_barrier_eV": 2.463, "work_function_of_slab_underside_eV": 5.766, "vacuum_level_change_on_adding_sheet_eV": -0.047, "rigid_work_of_separation_J_per_m2": 0.23, "spacing_between_outer_planes_A": 3.284}, "cells": [{"contact_thickness": "2 layers", "contact_strains": [0.0343, -0.027], "area_A2": 178.01, "weight": 1, "values": {"electron_barrier_eV": 0.959, "hole_barrier_eV": 2.463, "work_function_of_slab_underside_eV": 5.766, "vacuum_level_change_on_adding_sheet_eV": -0.047, "rigid_work_of_separation_J_per_m2": 0.23, "spacing_between_outer_planes_A": 3.284}, "largest_force_eV_per_A": 0.023, "structure_from_learned_potential": {"cell_A": [[3.851, 11.554, 0.0], [-15.406, 0.0, 0.0], [0.0, 0.0, 32.264]], "symbols": ["Bi", "Cl", "Bi", "O", "O", "Cl", "Bi", "Cl", "Bi", "O", "O", "Cl", "Bi", "Cl", "Bi", "O", "O", "Cl", "Bi", "Cl", "Bi", "O", "O", "Cl", "Bi", "Cl", "Bi", "O", "O", "Cl", "Bi", "Cl", "Bi", "O", "O", "Cl", "Bi", "Cl", "Bi", "O", "O", "Cl", "Bi", "Cl", "Bi", "O", "O", "Cl", "Bi", "Cl", "Bi", "O", "O", "Cl", "Bi", "Cl", "Bi", "O", "O", "Cl", "Bi", "Cl", "Bi", "O", "O", "Cl", "Bi", "Cl", "Bi", "O", "O", "Cl", "Se", "Se", "Se", "Se", "Se", "Se", "Se", "Se", "Se", "Se", "Se", "Se", "Se", "Se", "Se", "Se", "Se", "Nb", "Nb", "Nb", "Nb", "Nb", "Nb", "Nb", "Nb", "Nb", "Nb", "Nb", "Nb", "Nb", "Nb", "Nb", "Nb", "Nb", "Se", "Se", "Se", "Se", "Se", "Se", "Se", "Se", "Se", "Se", "Se", "Se", "Se", "Se", "Se", "Se", "Se", "Se", "Se", "Se", "Se", "Se", "Se", "Se", "Se", "Se", "Se", "Se", "Se", "Se", "Se", "Se", "Se", "Se", "Nb", "Nb", "Nb", "Nb", "Nb", "Nb", "Nb", "Nb", "Nb", "Nb", "Nb", "Nb", "Nb", "Nb", "Nb", "Nb", "Nb", "Se", "Se", "Se", "Se", "Se", "Se", "Se", "Se", "Se", "Se", "Se", "Se", "Se", "Se", "Se", "Se", "Se"], "positions_A": [[-16.544, 9.958, 23.845], [-14.624, 11.882, 25.255], [-14.628, 11.881, 21.294], [-16.547, 11.883, 22.575], [-14.624, 9.96, 22.572], [-16.55, 9.968, 19.916], [-16.544, 13.805, 23.848], [-14.622, 15.732, 25.255], [-14.628, 15.74, 21.314], [-16.549, 15.734, 22.582], [-14.624, 13.807, 22.573], [-16.55, 13.81, 19.911], [-16.547, 17.659, 23.856], [-14.619, 19.583, 25.258], [-14.628, 19.59, 21.317], [-16.548, 19.584, 22.588], [-14.624, 17.66, 22.583], [-16.544, 17.647, 19.918], [-12.704, 9.961, 23.847], [-10.778, 11.883, 25.26], [-10.775, 11.878, 21.317], [-12.701, 11.882, 22.575], [-10.775, 9.958, 22.586], [-12.694, 9.953, 19.905], [-12.703, 13.807, 23.844], [-10.776, 15.735, 25.259], [-10.774, 15.725, 21.314], [-12.699, 15.734, 22.58], [-10.772, 13.809, 22.585], [-12.692, 13.8, 19.91], [-12.698, 17.659, 23.849], [-10.774, 19.587, 25.256], [-10.775, 19.576, 21.313], [-12.697, 19.585, 22.581], [-10.772, 17.66, 22.582], [-12.695, 17.66, 19.92], [-8.851, 9.952, 23.861], [-6.921, 11.882, 25.264], [-6.925, 11.881, 21.348], [-8.85, 11.885, 22.598], [-6.92, 9.954, 22.597], [-8.855, 9.979, 19.952], [-8.852, 13.81, 23.863], [-6.921, 15.737, 25.263], [-6.931, 15.734, 21.324], [-8.849, 15.735, 22.588], [-6.925, 13.811, 22.598], [-8.855, 13.831, 19.929], [-8.85, 17.661, 23.855], [-6.924, 19.586, 25.259], [-6.927, 19.586, 21.318], [-8.849, 19.585, 22.582], [-6.927, 17.661, 22.587], [-8.852, 17.667, 19.909], [-4.991, 9.957, 23.864], [-3.063, 11.881, 25.259], [-3.073, 11.883, 21.319], [-4.994, 11.88, 22.598], [-3.07, 9.956, 22.586], [-4.988, 9.927, 19.931], [-4.993, 13.814, 23.861], [-3.067, 15.733, 25.258], [-3.069, 15.73, 21.32], [-4.997, 15.732, 22.59], [-3.069, 13.808, 22.587], [-4.995, 13.783, 19.958], [-4.996, 17.66, 23.852], [-3.069, 19.581, 25.262], [-3.065, 19.583, 21.325], [-4.997, 19.587, 22.59], [-3.066, 17.659, 22.587], [-5.001, 17.66, 19.968], [0.737, 10.168, 16.779], [0.531, 6.772, 16.787], [0.321, 3.366, 16.78], [0.103, -0.035, 16.758], [-2.474, 8.805, 16.773], [-2.694, 5.396, 16.786], [-2.909, 1.99, 16.781], [-5.398, 10.878, 16.642], [-5.641, 7.477, 16.7], [-5.873, 4.064, 16.728], [-6.102, 0.655, 16.748], [-8.516, 9.482, 16.614], [-8.756, 6.096, 16.608], [-9.001, 2.71, 16.615], [-11.671, 8.116, 16.74], [-11.891, 4.704, 16.711], [-12.13, 1.31, 16.645], [-1.288, 10.405, 15.128], [-1.506, 7.005, 15.152], [-1.719, 3.603, 15.157], [-1.932, 0.213, 15.132], [-4.444, 9.055, 15.05], [-4.682, 5.661, 15.09], [-4.915, 2.255, 15.109], [-7.385, 11.091, 14.952], [-7.598, 7.694, 14.959], [-7.823, 4.298, 14.973], [-8.055, 0.901, 14.998], [-10.585, 9.741, 15.045], [-10.813, 6.335, 15.024], [-11.026, 2.937, 14.982], [1.692, 8.378, 15.128], [1.46, 4.986, 15.118], [-14.197, 1.589, 15.075], [0.749, 10.171, 13.479], [0.511, 6.782, 13.48], [0.275, 3.399, 13.46], [0.043, -0.006, 13.42], [-2.391, 8.788, 13.45], [-2.628, 5.398, 13.479], [-2.865, 2.013, 13.48], [-5.343, 10.833, 13.344], [-5.556, 7.435, 13.373], [-5.775, 4.04, 13.397], [-6.004, 0.636, 13.418], [-8.58, 9.488, 13.333], [-8.793, 6.089, 13.335], [-8.994, 2.686, 13.332], [-11.749, 8.142, 13.4], [-11.984, 4.745, 13.377], [-12.21, 1.343, 13.346], [-0.453, 8.609, 10.317], [-0.68, 5.211, 10.317], [-0.906, 1.812, 10.317], [2.719, 9.968, 10.317], [-3.625, 7.25, 10.317], [-3.852, 3.852, 10.317], [-4.078, 0.453, 10.317], [-6.57, 9.289, 10.317], [-6.797, 5.89, 10.317], [-7.023, 2.492, 10.317], [-3.398, 10.648, 10.317], [-9.742, 7.93, 10.317], [-9.968, 4.531, 10.317], [-10.195, 1.133, 10.317], [-12.914, 6.57, 10.317], [-13.14, 3.172, 10.317], [-9.515, 11.328, 10.317], [-1.359, 10.422, 8.667], [-1.586, 7.023, 8.667], [-1.812, 3.625, 8.667], [-2.039, 0.227, 8.667], [-4.531, 9.062, 8.667], [-4.758, 5.664, 8.667], [-4.984, 2.266, 8.667], [-7.476, 11.101, 8.667], [-7.703, 7.703, 8.667], [-7.93, 4.305, 8.667], [-8.156, 0.906, 8.667], [-10.648, 9.742, 8.667], [-10.875, 6.344, 8.667], [-11.101, 2.945, 8.667], [1.586, 8.383, 8.667], [1.359, 4.984, 8.667], [-14.273, 1.586, 8.667], [-0.453, 8.609, 7.0], [-0.68, 5.211, 7.0], [-0.906, 1.812, 7.0], [2.719, 9.968, 7.0], [-3.625, 7.25, 7.0], [-3.852, 3.852, 7.0], [-4.078, 0.453, 7.0], [-6.57, 9.289, 7.0], [-6.797, 5.89, 7.0], [-7.023, 2.492, 7.0], [-3.398, 10.648, 7.0], [-9.742, 7.93, 7.0], [-9.968, 4.531, 7.0], [-10.195, 1.133, 7.0], [-12.914, 6.57, 7.0], [-13.14, 3.172, 7.0], [-9.515, 11.328, 7.0]]}, "structure_after_dft": {"cell_A": [[3.851, 11.554, 0.0], [-15.406, 0.0, 0.0], [0.0, 0.0, 32.264]], "symbols": ["Bi", "Cl", "Bi", "O", "O", "Cl", "Bi", "Cl", "Bi", "O", "O", "Cl", "Bi", "Cl", "Bi", "O", "O", "Cl", "Bi", "Cl", "Bi", "O", "O", "Cl", "Bi", "Cl", "Bi", "O", "O", "Cl", "Bi", "Cl", "Bi", "O", "O", "Cl", "Bi", "Cl", "Bi", "O", "O", "Cl", "Bi", "Cl", "Bi", "O", "O", "Cl", "Bi", "Cl", "Bi", "O", "O", "Cl", "Bi", "Cl", "Bi", "O", "O", "Cl", "Bi", "Cl", "Bi", "O", "O", "Cl", "Bi", "Cl", "Bi", "O", "O", "Cl", "Se", "Se", "Se", "Se", "Se", "Se", "Se", "Se", "Se", "Se", "Se", "Se", "Se", "Se", "Se", "Se", "Se", "Nb", "Nb", "Nb", "Nb", "Nb", "Nb", "Nb", "Nb", "Nb", "Nb", "Nb", "Nb", "Nb", "Nb", "Nb", "Nb", "Nb", "Se", "Se", "Se", "Se", "Se", "Se", "Se", "Se", "Se", "Se", "Se", "Se", "Se", "Se", "Se", "Se", "Se", "Se", "Se", "Se", "Se", "Se", "Se", "Se", "Se", "Se", "Se", "Se", "Se", "Se", "Se", "Se", "Se", "Se", "Nb", "Nb", "Nb", "Nb", "Nb", "Nb", "Nb", "Nb", "Nb", "Nb", "Nb", "Nb", "Nb", "Nb", "Nb", "Nb", "Nb", "Se", "Se", "Se", "Se", "Se", "Se", "Se", "Se", "Se", "Se", "Se", "Se", "Se", "Se", "Se", "Se", "Se"], "positions_A": [[-16.555, 9.95, 23.866], [-14.634, 11.879, 25.257], [-14.631, 11.876, 21.33], [-16.555, 11.878, 22.6], [-14.631, 9.954, 22.6], [-16.551, 9.963, 19.957], [-16.553, 13.8, 23.869], [-14.631, 15.729, 25.256], [-14.633, 15.73, 21.331], [-16.555, 15.728, 22.603], [-14.632, 13.804, 22.598], [-16.554, 13.81, 19.952], [-16.553, 17.652, 23.873], [-14.629, 19.579, 25.256], [-14.632, 19.581, 21.334], [-16.556, 19.577, 22.606], [-14.632, 17.654, 22.6], [-16.552, 17.644, 19.956], [-12.71, 9.956, 23.871], [-10.783, 11.88, 25.26], [-10.784, 11.879, 21.338], [-12.708, 11.878, 22.603], [-10.785, 9.953, 22.61], [-12.702, 9.952, 19.949], [-12.709, 13.807, 23.867], [-10.785, 15.732, 25.259], [-10.78, 15.728, 21.333], [-12.707, 15.73, 22.6], [-10.782, 13.806, 22.606], [-12.696, 13.799, 19.952], [-12.706, 17.655, 23.865], [-10.785, 19.584, 25.258], [-10.779, 19.578, 21.331], [-12.705, 19.582, 22.6], [-10.78, 17.658, 22.603], [-12.699, 17.659, 19.959], [-8.858, 9.951, 23.875], [-6.928, 11.876, 25.26], [-6.93, 11.879, 21.351], [-8.856, 11.88, 22.611], [-6.928, 9.95, 22.611], [-8.871, 9.967, 19.997], [-8.86, 13.803, 23.876], [-6.928, 15.728, 25.26], [-6.934, 15.731, 21.351], [-8.857, 15.732, 22.609], [-6.932, 13.802, 22.612], [-8.871, 13.825, 19.972], [-8.86, 17.657, 23.874], [-6.93, 19.582, 25.26], [-6.936, 19.584, 21.344], [-8.857, 19.582, 22.606], [-6.934, 17.655, 22.611], [-8.864, 17.67, 19.955], [-4.999, 9.952, 23.874], [-3.075, 11.875, 25.257], [-3.075, 11.876, 21.338], [-5.003, 11.874, 22.608], [-3.077, 9.95, 22.603], [-4.997, 9.924, 19.97], [-5.001, 13.804, 23.875], [-3.076, 15.726, 25.258], [-3.073, 15.726, 21.344], [-5.004, 15.726, 22.611], [-3.075, 13.801, 22.606], [-5.003, 13.779, 19.992], [-5.005, 17.655, 23.874], [-3.076, 19.578, 25.259], [-3.074, 19.579, 21.35], [-5.004, 19.581, 22.612], [-3.074, 17.652, 22.609], [-5.012, 17.646, 20.006], [0.778, 10.291, 16.72], [0.531, 6.861, 16.733], [0.356, 3.479, 16.724], [0.12, 0.068, 16.743], [-2.443, 8.92, 16.747], [-2.651, 5.5, 16.694], [-2.873, 2.112, 16.745], [-5.353, 10.971, 16.625], [-5.602, 7.58, 16.698], [-5.83, 4.174, 16.663], [-6.035, 0.752, 16.693], [-8.492, 9.572, 16.633], [-8.733, 6.226, 16.621], [-8.959, 2.807, 16.611], [-11.66, 8.226, 16.662], [-11.886, 4.817, 16.709], [-12.096, 1.433, 16.615], [-1.241, 10.447, 15.062], [-1.505, 7.192, 15.07], [-1.672, 3.667, 15.078], [-1.883, 0.373, 15.076], [-4.43, 9.116, 15.007], [-4.647, 5.822, 15.03], [-4.875, 2.372, 15.048], [-7.389, 11.169, 14.956], [-7.538, 7.806, 14.949], [-7.855, 4.459, 14.964], [-8.015, 0.988, 14.982], [-10.513, 9.887, 15.018], [-10.775, 6.38, 14.997], [-10.963, 3.114, 14.967], [1.652, 8.466, 15.066], [1.503, 5.103, 15.056], [-14.185, 1.66, 15.038], [0.788, 10.295, 13.428], [0.521, 6.869, 13.412], [0.326, 3.493, 13.412], [0.074, 0.086, 13.368], [-2.39, 8.912, 13.36], [-2.606, 5.497, 13.435], [-2.843, 2.114, 13.399], [-5.324, 10.944, 13.341], [-5.551, 7.553, 13.307], [-5.775, 4.153, 13.384], [-5.977, 0.74, 13.386], [-8.544, 9.584, 13.308], [-8.76, 6.22, 13.306], [-8.959, 2.786, 13.325], [-11.71, 8.249, 13.414], [-11.952, 4.848, 13.32], [-12.156, 1.457, 13.361], [-0.453, 8.609, 10.327], [-0.68, 5.211, 10.327], [-0.906, 1.812, 10.327], [2.719, 9.968, 10.327], [-3.625, 7.25, 10.327], [-3.852, 3.852, 10.327], [-4.078, 0.453, 10.327], [-6.57, 9.289, 10.327], [-6.797, 5.89, 10.327], [-7.023, 2.492, 10.327], [-3.398, 10.648, 10.327], [-9.742, 7.93, 10.327], [-9.968, 4.531, 10.327], [-10.195, 1.133, 10.327], [-12.914, 6.57, 10.327], [-13.14, 3.172, 10.327], [-9.515, 11.328, 10.327], [-1.359, 10.422, 8.674], [-1.586, 7.023, 8.674], [-1.812, 3.625, 8.674], [-2.039, 0.227, 8.674], [-4.531, 9.062, 8.674], [-4.758, 5.664, 8.674], [-4.984, 2.266, 8.674], [-7.476, 11.101, 8.674], [-7.703, 7.703, 8.674], [-7.93, 4.305, 8.674], [-8.156, 0.906, 8.674], [-10.648, 9.742, 8.674], [-10.875, 6.344, 8.674], [-11.101, 2.945, 8.674], [1.586, 8.383, 8.674], [1.359, 4.984, 8.674], [-14.273, 1.586, 8.674], [-0.453, 8.609, 7.007], [-0.68, 5.211, 7.007], [-0.906, 1.812, 7.007], [2.719, 9.968, 7.007], [-3.625, 7.25, 7.007], [-3.852, 3.852, 7.007], [-4.078, 0.453, 7.007], [-6.57, 9.289, 7.007], [-6.797, 5.89, 7.007], [-7.023, 2.492, 7.007], [-3.398, 10.648, 7.007], [-9.742, 7.93, 7.007], [-9.968, 4.531, 7.007], [-10.195, 1.133, 7.007], [-12.914, 6.57, 7.007], [-13.14, 3.172, 7.007], [-9.515, 11.328, 7.007]]}}], "notes_on_the_results": {"notes": ["the contact's top layer has distorted, by up to 0.09 Å, as in a charge density wave that fits this cell or by the sheet's pull, while the slab's bottom was held flat, so the barriers and the step in the vacuum level include any change that this makes in the contact"]}, "run_times": ["starting structure from the learned potential PET-MAD (174 atoms): 55 s on 16 vCPUs (Intel Xeon).", "r²SCAN+rVV10 relaxation in our DFT code (174 atoms): 4,090 s on 60 vCPUs (AMD EPYC).", "r²SCAN+rVV10 single point in our DFT code (174 atoms): 285 s on 60 vCPUs (AMD EPYC).", "r²SCAN+rVV10 single points on the whole and its two parts in our DFT code (174 atoms): 360 s on 60 vCPUs (AMD EPYC).", "HSE06 run on the free sheet of BiOCl for its spin–orbit shifts, without the coupling, started from r²SCAN, in our DFT code (6 atoms): 737 s on 16 vCPUs (Intel Xeon).", "HSE06 run on the free sheet of BiOCl for its spin–orbit shifts, with the coupling, started from r²SCAN, in our DFT code (6 atoms): 1,462 s on 16 vCPUs (Intel Xeon)."]}